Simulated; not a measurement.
{"formula": "BiGa2AlSe6", "space_group": "C2/c", "property": "band gap", "method": {"name": "HSE06, without phonons or spin–orbit coupling, but for the values that name the coupling", "program": "dft", "known_error": "In our tests on 56 compounds of Tl, Pb or Bi, HSE06 without spin–orbit coupling missed the measured gap by 0.5 eV on average, and was usually too wide."}, "notes": ["HSE06's band edges were sought on its k-mesh, at points where the ground state's bands lie at or near their edges, and where its own levels pointed to a narrower gap. So a place that symmetry doesn't fix is usually taken from those bands, and is only rough.", "The change that spin–orbit coupling makes to the gap is from HSE06 made self-consistent with it.", "HSE06's band edges weren't searched for again with the coupling, so its gap with that may really be narrower.", "In our tests on 16 gaps under 4 eV, HSE06 with the coupling was 0.2 eV narrower than measured on average, and it can be 1 eV narrower in an ionic crystal.", "Coordinates of k are in the reciprocal axes of the conventional cell."], "caution": "The crystal's structure or ground state is in some doubt; see the notes after the results.", "structure": {"cell": {"a": 13.702, "b": 13.031, "c": 6.936, "beta": 113.03}, "sites": [["Bi", "4e", 0, 0.0886, 0.25], ["Ga", "8f", 0.0728, 0.4115, 0.1234], ["Al", "4e", 0, 0.8216, 0.25], ["Se", "8f", 0.1229, 0.4275, 0.5077], ["Se", "8f", 0.1279, 0.2489, 0.0686], ["Se", "8f", 0.128, 0.0672, 0.6964]], "relaxed_in": "r²SCAN+rVV10", "starting_structure": "a calculated one from the Alexandria database"}, "values": {"band_gap_eV": 2.17, "gap_type": "indirect", "valence_top_at": "near k = (0.8, 0, −0.13)", "conduction_bottom_at": "Γ", "least_direct_gap_eV": 2.32, "least_direct_gap_at": "near k = (0.47, 0, −0.06)", "band_gap_with_spin_orbit_eV": 1.88, "least_direct_gap_with_spin_orbit_eV": 1.97}, "ground_state": {"method": "r²SCAN+rVV10", "program": "dft", "energy_above_hull_meV_per_atom": 65, "band_gap_eV": 1.72, "band_gap_with_spin_orbit_eV": 1.48, "magnetic_order": "none"}, "notes_on_the_results": {"notes": ["The remaining notes are on the crystal's structure and ground state.", "The ground state's band edges weren't searched for again with spin–orbit coupling, so its gap with that may be too wide."]}, "run_times": {"this_property": ["HSE06 single point with band energies (20 atoms, 18 k-points, bands at 8 k-points): 43 s on 32 vCPUs (AMD EPYC).", "HSE06 single point with band energies (20 atoms, 12 k-points, bands at 2 k-points): 31 s on 16 vCPUs (AMD EPYC).", "HSE06+SOC single point with band energies (20 atoms, 12 k-points, bands at 2 k-points): 2.8 min on 32 vCPUs (AMD EPYC).", "Together these used 2.0 vCPU-hours."]}}